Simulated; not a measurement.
{"subject": "Diffusion of P along the coincidence interface of Rh(111) with Ti-terminated TiN(111)", "series": ["Solutes and the host's own atoms diffusing along the coincidence interface of Rh(111) with Ti-terminated TiN(111), in which the moving element changes", "Diffusion of P along interfaces of Rh (fcc), in which the liner or cap changes"], "method": "Plane-wave PAW r²SCAN, at a cutoff of 510 eV, with no spin–orbit coupling, zero-point energy, tunnelling or entropy. The periodic cell has 187 sites and one defect, 10.7 Å from its images. Its size is fixed, as are the atoms at its second interface, 13.2 Å away through the Rh and 9.4 Å on the other side. The perfect crystal's cell has 108 sites, and meshes that are about as dense. A learned potential proposed the defect's forms and the hops between them, some of several atoms at once, from 4.5 Å into the Rh, where heights are negative, to 1.0 Å beyond the interface. The guest wasn't tried on the sites of the TiN or inside that, where it may lie lower. An optimiser of ours then relaxed on r²SCAN's forces the forms that might be lowest, and the forms and saddles of the lowest routes, aiming at 0.03 eV/Å, on 4 k-points and with a Gaussian smearing of 0.25 eV. Those runs had no spin. It passed by those of the host's hops that the potential, corrected by the case's DFT results, put about 0.3 eV or more under their route's top. Hops in which atoms pass from site to site in a ring round the cell were left out. Each relaxed hop was traced from end to end, in steps that move no atom by more than about 1 Å, so a short one may have no points but its ends and its top. No frequencies were calculated. Each energy is a single point on 25 k-points, with a search for lower electronic states, extrapolated from a smearing of 0.15 eV. There the program solves a few k-points and interpolates to the rest, and the search's trials take a coarser mesh. The other methods are such single points on r²SCAN's deciding structures, on 25 k-points, scaled to their own volume of Rh: PBEsol (480 eV, lengths × 0.9943) and RPBE (480 eV, lengths × 1.0142). Lengths, charges and moments are r²SCAN's. A route is a chain of hops that carries P on without end, at least partly along the named direction, and its migration barrier is its highest point over that defect's lowest form. A guest and its vacancy or extra atom travel together, within about half the cell's width, so routes on which they part are left out. Each activation energy counts from the lowest state in its own cell, so where the interface binds the mover it can have a higher one than the crystal and still carry more. An activation energy adds the cost of forming that defect from the lowest state of P in the same cell, with the host's atoms taken from or given to the perfect crystal.", "known_errors": "In random cases without a gap, a second search, twice as hard and on another potential, changed the easiest direction's value by 0.03 eV on average (2% of the mean value), and by over 0.1 eV in 4 of 32, and the other direction's by 0.02 eV on average (1% of the mean value), and by over 0.1 eV in 3 of 32. In tests, mostly of metals' grain boundaries, a new search in a cell of about twice the area changed the easiest direction's value by 0.15 eV on average (8% of the mean value), and by over 0.1 eV in 7 of 12, and the other direction's by 0.13 eV on average (6% of the mean value), and by over 0.1 eV in 3 of 11. One ordered boundary or interface at 0 K isn't a real one, which is more disordered and has many routes.", "lab_check": "This sort missed its lab check, of activation energies along wires' interfaces. Differences between liners or caps were off by 0.39 eV, or 128% of their measured size. Real liners and caps are often amorphous, and ours are crystals.", "clean_interface": {"method": "r²SCAN", "surface_cells_of_wire_and_partner": [16, 13], "angle_between_their_shortest_lattice_vectors_deg": 13.9, "wire_strain_percent": 0, "partner_principal_strains_percent": [-0.4, -0.4], "wire_thickness_A": 13.2, "partner_thickness_A": 9.4, "wire_atoms_in_a_full_layer": 16, "wire_atoms_added_at_the_interface": 0, "wires_outer_layers": [{"atoms": 16, "spacing_from_the_partners_first_layer_A": 2.15}], "pairs_across_the_interface": {"Rh-N": {"shortest_A": 3.32}, "Rh-Ti": {"shortest_A": 2.34, "within_3.62_A": {"pairs_per_nm2": 54.0, "mean_A": 2.91}}}, "work_of_separation_J_m2": 5.56, "work_of_parting_one_layer_within_the_wire_J_m2": 3.4, "found_by": "learned potentials' searches over translations and the number of the wire's atoms, with the lowest forms relaxed in r²SCAN. The orientation and termination were chosen, and the interface was kept sharp."}, "doubts": ["Some of these results are doubtful; see the notes after them."], "in_the_perfect_crystal": [{"defect": "P on a site", "searched": {"PET-MAD": {"starts": 5, "forms": 1}, "r²SCAN": {"forms": 1}}, "forms": [{"form": "A", "P": {"neighbours_A": {"Rh": [2.61, 2.62, 2.63, 2.64, 2.65, 2.67, 2.67, 2.68, 2.68, 2.7, 2.71, 2.71]}, "next_atom_beyond_those_A": 3.76, "Voronoi_volume_A3": 13.4, "from_the_nearest_Rh_site_A": 0.06, "Bader_charge_e": -0.1}, "over_the_lowest_form_eV": {"r²SCAN": 0.0}}], "lowest_form_over_the_lowest_state_of_P_here_eV": {"r²SCAN": 0.0, "PBEsol": 0.0, "RPBE": 0.0}}, {"defect": "P in place of Rh, with one Rh vacancy", "searched": {"PET-MAD": {"starts": 20, "forms": 6, "paths": 21}, "r²SCAN": {"forms": 1, "paths": 2, "further_tops_looked_at": 1}}, "forms": [{"form": "A", "P": {"neighbours_A": {"Rh": [2.26, 2.26, 2.27, 2.27]}, "next_atom_beyond_those_A": 3.0, "Voronoi_volume_A3": 16.0, "from_the_nearest_Rh_site_A": 1.33, "Bader_charge_e": 0.22}, "emptiest_Rh_site_before_it_was_emptied": {"neighbours_A": {"Rh": [2.69, 2.69, 2.69, 2.69, 2.69, 2.69, 2.69, 2.69, 2.69, 2.69, 2.69, 2.69]}, "next_atom_beyond_those_A": 3.8, "Voronoi_volume_A3": 13.7}, "nearest_atom_to_that_site_now_A": 1.35, "P_to_that_A": 1.35, "over_the_lowest_form_eV": {"r²SCAN": 0.0}}], "lowest_form_over_the_lowest_state_of_P_here_eV": {"r²SCAN": 1.33, "PBEsol": 1.72, "RPBE": 1.25}, "main_hops": [{"hop": 1, "between_forms": ["A", "A"], "atoms_that_move_A": [["Rh", 2.58], ["Rh", 2.58], ["P", 1.9]], "P_at_the_top": {"neighbours_A": {"Rh": [2.22, 2.33, 2.33, 2.41, 2.41, 2.62, 2.67, 2.68]}, "next_atom_beyond_those_A": 2.91, "Voronoi_volume_A3": 12.1, "Bader_charge_e": 0.1}, "top_over_its_two_ends_eV": {"r²SCAN": [0.75, 0.75]}, "top_over_the_lowest_form_eV": {"r²SCAN": 0.75}}], "lowest_route_in_any_direction": {"hops_in_a_repeat": 2, "repeat_A": 3.8, "highest_hop": 1, "migration_barrier_eV": {"r²SCAN": 0.75, "PBEsol": 0.79, "RPBE": 0.65}}}, {"defect": "P as an interstitial, or on a site beside an interstitial Rh atom", "searched": {"PET-MAD": {"starts": 41, "forms": 2, "paths": 21}, "r²SCAN": {"forms": 2, "paths": 3}}, "forms": [{"form": "A", "P": {"neighbours_A": {"Rh": [2.15, 2.15, 2.15, 2.15, 2.15, 2.15]}, "next_atom_beyond_those_A": 3.33, "Voronoi_volume_A3": 9.9, "from_the_nearest_Rh_site_A": 1.9, "Bader_charge_e": 0.57}, "over_the_lowest_form_eV": {"r²SCAN": 0.0}}, {"form": "B", "P": {"neighbours_A": {"Rh": [2.06, 2.06, 2.06, 2.06]}, "next_atom_beyond_those_A": 3.16, "Voronoi_volume_A3": 11.9, "from_the_nearest_Rh_site_A": 1.64, "Bader_charge_e": 0.93}, "over_the_lowest_form_eV": {"r²SCAN": 2.03}}], "lowest_form_over_the_lowest_state_of_P_here_eV": {"r²SCAN": 1.03, "PBEsol": 1.43, "RPBE": 0.8}, "main_hops": [{"hop": 1, "between_forms": ["A", "B"], "atoms_that_move_A": [["P", 1.64]], "P_at_the_top": {"neighbours_A": {"Rh": [2.03, 2.03, 2.03, 2.19]}, "next_atom_beyond_those_A": 2.81, "Voronoi_volume_A3": 11.4, "Bader_charge_e": 0.9}, "top_over_its_two_ends_eV": {"r²SCAN": [2.13, 0.11]}, "top_over_the_lowest_form_eV": {"r²SCAN": 2.13}}], "lowest_route_in_any_direction": {"hops_in_a_repeat": 2, "repeat_A": 2.69, "highest_hop": 1, "migration_barrier_eV": {"r²SCAN": 2.13, "PBEsol": 2.21, "RPBE": 1.97}}}], "at_the_interface": [{"defect": "P on a site", "searched": {"PET-MAD": {"starts": 28, "forms": 12}, "r²SCAN": {"forms": 1}}, "forms": [{"form": "A", "P": {"height_A": -1.57, "neighbours_A": {"Rh": [2.35, 2.35, 2.39, 2.62, 2.65, 2.72, 2.73, 2.73, 2.74], "Ti": [2.47]}, "next_atom_beyond_those_A": 3.56, "Voronoi_volume_A3": 12.8, "from_the_nearest_Rh_site_A": 0.44, "Bader_charge_e": -0.3}, "over_the_lowest_form_eV": {"r²SCAN": 0.0}}], "lowest_form_over_the_lowest_state_of_P_here_eV": {"r²SCAN": 0.0, "PBEsol": 0.0, "RPBE": 0.0}}, {"defect": "P in place of Rh, with one Rh vacancy", "searched": {"PET-MAD": {"starts": 292, "forms": 300, "paths": 953}, "r²SCAN": {"forms": 26, "paths": 16, "further_tops_looked_at": 39}}, "forms": [{"form": "A", "P": {"height_A": -1.54, "neighbours_A": {"Rh": [2.34, 2.39, 2.4, 2.41, 2.43, 2.54, 2.75, 2.85], "Ti": [2.5]}, "next_atom_beyond_those_A": 3.54, "Voronoi_volume_A3": 12.7, "from_the_nearest_Rh_site_A": 0.41, "Bader_charge_e": -0.26}, "emptiest_Rh_site_before_it_was_emptied": {"height_A": -1.18, "neighbours_A": {"Ti": [2.34], "Rh": [2.65, 2.65, 2.65, 2.66, 2.68, 2.69, 2.7, 2.71, 2.73]}, "next_atom_beyond_those_A": 3.4, "Voronoi_volume_A3": 14.0}, "nearest_atom_to_that_site_now_A": 2.18, "P_to_that_A": 2.83, "over_the_lowest_form_eV": {"r²SCAN": 0.0}}, {"form": "B", "P": {"height_A": -1.62, "neighbours_A": {"Rh": [2.31, 2.34, 2.39, 2.47, 2.71, 2.75, 2.85, 2.88], "Ti": [2.51]}, "next_atom_beyond_those_A": 3.51, "Voronoi_volume_A3": 14.1, "from_the_nearest_Rh_site_A": 0.48, "Bader_charge_e": -0.27}, "emptiest_Rh_site_before_it_was_emptied": {"height_A": -3.38, "neighbours_A": {"Rh": [2.65, 2.65, 2.65, 2.68, 2.68, 2.68, 2.69, 2.69, 2.69, 2.71, 2.71, 2.71]}, "next_atom_beyond_those_A": 3.77, "Voronoi_volume_A3": 13.7}, "nearest_atom_to_that_site_now_A": 2.31, "P_to_that_A": 2.31, "over_the_lowest_form_eV": {"r²SCAN": 0.0}}, {"form": "C", "P": {"height_A": -1.52, "neighbours_A": {"Rh": [2.3, 2.34, 2.36, 2.43, 2.46, 2.51, 2.57, 2.93], "Ti": [2.55]}, "next_atom_beyond_those_A": 3.39, "Voronoi_volume_A3": 12.2, "from_the_nearest_Rh_site_A": 0.41, "Bader_charge_e": -0.22}, "emptiest_Rh_site_before_it_was_emptied": {"height_A": -1.07, "neighbours_A": {"Ti": [2.37, 3.02, 3.06], "Rh": [2.62, 2.66, 2.67, 2.71, 2.73, 2.73, 2.73, 2.74, 2.79]}, "next_atom_beyond_those_A": 3.62, "Voronoi_volume_A3": 14.1}, "nearest_atom_to_that_site_now_A": 1.93, "P_to_that_A": 2.67, "over_the_lowest_form_eV": {"r²SCAN": 0.1}}, {"form": "D", "P": {"height_A": -1.36, "neighbours_A": {"Rh": [2.36, 2.4, 2.45, 2.52, 2.52, 2.68, 2.85, 2.92], "Ti": [2.67, 3.05]}, "next_atom_beyond_those_A": 3.5, "Voronoi_volume_A3": 14.0, "from_the_nearest_Rh_site_A": 0.36, "Bader_charge_e": -0.34}, "emptiest_Rh_site_before_it_was_emptied": {"height_A": -3.34, "neighbours_A": {"Rh": [2.66, 2.67, 2.67, 2.68, 2.69, 2.69, 2.69, 2.7, 2.71, 2.72, 2.73, 2.74]}, "next_atom_beyond_those_A": 3.73, "Voronoi_volume_A3": 13.9}, "nearest_atom_to_that_site_now_A": 2.51, "P_to_that_A": 2.6, "over_the_lowest_form_eV": {"r²SCAN": 0.48}}, {"form": "E", "P": {"height_A": -1.52, "neighbours_A": {"Rh": [2.4, 2.41, 2.43, 2.47, 2.49, 2.76, 2.8, 3.09], "Ti": [2.86, 3.12]}, "next_atom_beyond_those_A": 3.52, "Voronoi_volume_A3": 15.1, "from_the_nearest_Rh_site_A": 0.48, "Bader_charge_e": -0.24}, "emptiest_Rh_site_before_it_was_emptied": {"height_A": -3.33, "neighbours_A": {"Rh": [2.66, 2.67, 2.67, 2.67, 2.67, 2.69, 2.69, 2.69, 2.7, 2.73, 2.77, 2.79]}, "next_atom_beyond_those_A": 3.79, "Voronoi_volume_A3": 13.9}, "nearest_atom_to_that_site_now_A": 2.29, "P_to_that_A": 2.29, "over_the_lowest_form_eV": {"r²SCAN": 0.7}}, {"form": "F", "P": {"height_A": -2.79, "neighbours_A": {"Rh": [2.39, 2.4, 2.43, 2.43]}, "next_atom_beyond_those_A": 2.74, "Voronoi_volume_A3": 15.5, "from_the_nearest_Rh_site_A": 0.65, "Bader_charge_e": -0.05}, "emptiest_Rh_site_before_it_was_emptied": {"height_A": -1.06, "neighbours_A": {"Ti": [2.47, 2.78], "Rh": [2.62, 2.66, 2.68, 2.71, 2.72, 2.73, 2.74, 2.77, 2.8]}, "next_atom_beyond_those_A": 3.13, "Voronoi_volume_A3": 14.2}, "nearest_atom_to_that_site_now_A": 2.08, "P_to_that_A": 2.08, "over_the_lowest_form_eV": {"r²SCAN": 1.1}}], "main_hops": [{"hop": 1, "between_forms": ["F", "E"], "atoms_that_move_A": [["P", 1.64]], "P_at_the_top": {"height_A": -2.45, "neighbours_A": {"Rh": [2.3, 2.32, 2.33, 2.35]}, "next_atom_beyond_those_A": 2.89, "Voronoi_volume_A3": 16.2, "Bader_charge_e": 0.06}, "top_over_its_two_ends_eV": {"r²SCAN": [0.01, 0.41]}, "top_over_the_lowest_form_eV": {"r²SCAN": 1.11}}, {"hop": 2, "between_forms": ["D", "E"], "atoms_that_move_A": [["Rh", 2.57]], "Rh_at_the_top": {"height_A": -2.92, "neighbours_A": {"P": [2.2], "Rh": [2.53, 2.53, 2.69, 2.7, 2.74]}, "next_atom_beyond_those_A": 3.04, "Voronoi_volume_A3": 17.2, "Bader_charge_e": -0.03}, "top_over_its_two_ends_eV": {"r²SCAN": [1.04, 0.82]}, "top_over_the_lowest_form_eV": {"r²SCAN": 1.52}}], "lowest_route_along_[-101]": {"hops_in_a_repeat": 21, "repeat_A": {"[-101]": 10.75, "[1-21]": 0.0}, "highest_hop": 2, "migration_barrier_eV": {"r²SCAN": 1.52, "PBEsol": 1.77, "RPBE": 1.4}}, "lowest_route_along_[1-21]": {"hops_in_a_repeat": 21, "repeat_A": {"[-101]": 5.37, "[1-21]": 9.31}, "highest_hop": 2, "migration_barrier_eV": {"r²SCAN": 1.52, "PBEsol": 1.77, "RPBE": 1.4}}}, {"defect": "P as an interstitial, or on a site beside an interstitial Rh atom", "searched": {"PET-MAD": {"starts": 266, "forms": 29, "paths": 622}, "r²SCAN": {"forms": 10, "paths": 7, "further_tops_looked_at": 15}}, "forms": [{"form": "A", "P": {"height_A": -2.22, "neighbours_A": {"Rh": [2.13, 2.14, 2.16, 2.17, 2.18, 2.2]}, "next_atom_beyond_those_A": 3.27, "Voronoi_volume_A3": 10.1, "from_the_nearest_Rh_site_A": 1.83, "Bader_charge_e": 0.47}, "over_the_lowest_form_eV": {"r²SCAN": 0.0}}, {"form": "B", "P": {"height_A": -4.33, "neighbours_A": {"Rh": [2.14, 2.15, 2.15, 2.16, 2.17, 2.18]}, "next_atom_beyond_those_A": 3.2, "Voronoi_volume_A3": 10.0, "from_the_nearest_Rh_site_A": 1.84, "Bader_charge_e": 0.54}, "over_the_lowest_form_eV": {"r²SCAN": 0.05}}, {"form": "C", "P": {"height_A": -2.23, "neighbours_A": {"Rh": [2.14, 2.14, 2.16, 2.17, 2.18, 2.19]}, "next_atom_beyond_those_A": 3.22, "Voronoi_volume_A3": 10.1, "from_the_nearest_Rh_site_A": 1.85, "Bader_charge_e": 0.47}, "over_the_lowest_form_eV": {"r²SCAN": 0.11}}, {"form": "D", "P": {"height_A": -2.21, "neighbours_A": {"Rh": [2.12, 2.15, 2.17, 2.18, 2.18, 2.18]}, "next_atom_beyond_those_A": 3.21, "Voronoi_volume_A3": 10.1, "from_the_nearest_Rh_site_A": 1.78, "Bader_charge_e": 0.47}, "over_the_lowest_form_eV": {"r²SCAN": 0.12}}], "main_hops": [{"hop": 1, "between_forms": ["one that isn't listed", "C"], "atoms_that_move_A": [["P", 2.78]], "P_at_the_top": {"height_A": -1.89, "neighbours_A": {"Rh": [2.08, 2.08, 2.2, 2.29, 2.4, 2.41]}, "next_atom_beyond_those_A": 2.8, "Voronoi_volume_A3": 11.0, "Bader_charge_e": 0.37}, "top_over_the_lowest_form_eV": {"r²SCAN": 1.88}}, {"hop": 2, "between_forms": ["D", "C"], "atoms_that_move_A": [["P", 2.76]], "P_at_the_top": {"height_A": -1.77, "neighbours_A": {"Rh": [2.05, 2.05, 2.13, 2.22]}, "next_atom_beyond_those_A": 2.76, "Voronoi_volume_A3": 11.6, "Bader_charge_e": 0.56}, "top_over_its_two_ends_eV": {"r²SCAN": [1.8, 1.8]}, "top_over_the_lowest_form_eV": {"r²SCAN": 1.91}}, {"hop": 3, "between_forms": ["A", "C"], "atoms_that_move_A": [["P", 2.64]], "P_at_the_top": {"height_A": -1.84, "neighbours_A": {"Rh": [2.04, 2.05, 2.15, 2.22]}, "next_atom_beyond_those_A": 2.62, "Voronoi_volume_A3": 11.0, "Bader_charge_e": 0.53}, "top_over_its_two_ends_eV": {"r²SCAN": [1.91, 1.81]}, "top_over_the_lowest_form_eV": {"r²SCAN": 1.91}}], "lowest_route_along_[-101]": {"hops_in_a_repeat": 6, "repeat_A": {"[-101]": 5.37, "[1-21]": 9.31}, "highest_hop": 3, "migration_barrier_eV": {"r²SCAN": 1.91, "PBEsol": 1.89, "RPBE": 1.75}}, "lowest_route_along_[1-21]": {"hops_in_a_repeat": 6, "repeat_A": {"[-101]": 5.37, "[1-21]": 9.31}, "highest_hop": 3, "migration_barrier_eV": {"r²SCAN": 1.91, "PBEsol": 1.89, "RPBE": 1.75}}}], "result": {"in the perfect crystal": {"carried_in_r²SCAN_by": "P in place of Rh, with one Rh vacancy", "activation_energy_eV": {"r²SCAN": 2.07, "PBEsol": 2.51, "RPBE": 1.9}}, "along [-101]": {"carried_in_r²SCAN_by": "P in place of Rh, with one Rh vacancy", "activation_energy_eV": {"r²SCAN": 2.66, "PBEsol": 3.03, "RPBE": 2.47}}, "along [1-21]": {"carried_in_r²SCAN_by": "P in place of Rh, with one Rh vacancy", "activation_energy_eV": {"r²SCAN": 2.66, "PBEsol": 3.03, "RPBE": 2.47}}, "segregation_energy_eV_negative_if_bound": {"r²SCAN": -0.63, "PBEsol": -0.64, "RPBE": -0.62}, "easiest_top_over_the_lowest_state_in_the_perfect_crystal_eV": {"r²SCAN": 2.03, "PBEsol": 2.39, "RPBE": 1.85}, "easiest_direction_less_the_perfect_crystal_eV": {"r²SCAN": 0.58, "PBEsol": 0.52, "RPBE": 0.57}, "agreement": "The methods agree on the sign. In r²SCAN, PBEsol and RPBE the activation energy is higher along the interface. They span 0.06 eV, or 10% of the largest.", "with_the_segregation_energy_counted": {"about": "That difference plus the segregation energy is the change in the activation energy of the flux of P, while it's dilute and in equilibrium with the perfect crystal. A strongly bound one soon fills its sites, and then gains less.", "easiest_direction_less_the_perfect_crystal_eV": {"r²SCAN": -0.04, "PBEsol": -0.12, "RPBE": -0.05}, "agreement": "In PBEsol that flux has a lower activation energy along the interface. In r²SCAN and RPBE the difference is within 0.05 eV of zero. They span 0.08 eV, or 67% of the largest."}, "log10_rates": {"about": "The common logarithm of (kT/h) exp(−E/kT), per second, with that activation energy as E. The prefactor is assumed, and entropies and correlation are left out, so it may be off by a few powers of ten.", "at_100_C": {"easiest direction": {"r²SCAN": -23.0, "PBEsol": -28.0, "RPBE": -20.5, "spread": 7.5}, "perfect crystal": {"r²SCAN": -15.1, "PBEsol": -21.0, "RPBE": -12.8, "spread": 8.2}}, "at_400_C": {"easiest direction": {"r²SCAN": -6.8, "PBEsol": -9.5, "RPBE": -5.3, "spread": 4.2}, "perfect crystal": {"r²SCAN": -2.4, "PBEsol": -5.6, "RPBE": -1.1, "spread": 4.5}}}}, "structures": {"of": "P in place of Rh, with one Rh vacancy, at the interface, relaxed in r²SCAN", "cell_A": [[10.7495, 0.0, 0.0], [-5.3747, 9.3093, 0.0], [5.3747, -3.1031, 22.6404]], "interface_at_z_A": 11.32, "symbols": "N N N N N N N N N N N N N Ti Ti Ti Ti Ti Ti Ti Ti Ti Ti Ti Ti Ti Rh Rh Rh Rh Rh Rh Rh Rh Rh Rh Rh Rh Rh Rh Rh Rh Ti Ti Ti Ti Ti Ti Ti Ti Ti Ti Ti Ti Ti N N N N N N N N N N N N N Ti Ti Ti Ti Ti Ti Ti Ti Ti Ti Ti Ti Ti N N N N N N N N N N N N N Ti Ti Ti Ti Ti Ti Ti Ti Ti Ti Ti Ti Ti Rh Rh Rh Rh Rh Rh Rh Rh Rh Rh Rh Rh Rh Rh Rh Rh Rh Rh Rh Rh Rh Rh Rh Rh Rh Rh Rh Rh Rh Rh Rh Rh Rh Rh Rh Rh Rh Rh Rh Rh Rh Rh Rh Rh Rh Rh Rh Rh Rh Rh Rh Rh Rh Rh Rh Rh Rh Rh Rh Rh Rh Rh Rh Rh Rh Rh Rh Rh Rh Rh Rh Rh Rh Rh Rh Rh Rh Rh P", "lowest_form_A": [[9.93, 3.37, 18.46], [12.0, 1.18, 18.49], [2.04, 4.05, 18.47], [14.06, -0.97, 18.46], [4.16, 1.89, 18.52], [4.92, 4.77, 18.52], [-0.01, 6.21, 18.44], [6.21, -0.24, 18.47], [7.03, 2.67, 18.52], [7.85, 5.52, 18.47], [8.24, -2.38, 18.46], [9.1, 0.5, 18.49], [11.13, -1.67, 18.49], [8.7, 2.19, 19.66], [10.74, 0.0, 19.64], [11.54, 2.84, 19.67], [12.8, -2.11, 19.67], [2.91, 0.68, 19.66], [3.64, 3.53, 19.66], [9.51, 5.06, 19.66], [4.99, -1.45, 19.66], [5.87, 1.4, 19.66], [6.59, 4.39, 19.66], [1.61, 5.72, 19.66], [7.88, -0.72, 19.67], [4.5, 6.45, 19.66], [-0.01, 6.21, 21.76], [3.95, -0.75, 21.79], [2.63, 1.65, 21.8], [1.39, 3.95, 21.79], [2.73, 6.26, 21.79], [6.63, -0.76, 21.79], [5.28, 1.58, 21.92], [4.09, 3.95, 21.92], [5.47, 6.21, 21.8], [9.43, -0.79, 21.76], [8.0, 1.46, 21.8], [6.73, 3.8, 21.92], [8.09, 6.13, 21.79], [12.08, -0.73, 21.76], [10.71, 1.54, 21.76], [9.42, 3.81, 21.79], [7.38, 7.15, 12.4], [9.45, 4.97, 12.24], [4.86, -1.38, 12.41], [0.83, 2.82, 12.39], [1.63, 5.73, 12.26], [7.78, -0.68, 12.4], [2.84, 0.74, 12.39], [3.73, 3.6, 12.42], [4.53, 6.48, 12.38], [10.72, -0.0, 12.42], [5.73, 1.46, 12.41], [6.6, 4.27, 12.4], [8.65, 2.12, 12.38], [-1.69, 6.67, 13.52], [0.39, 4.54, 13.5], [1.19, 7.4, 13.53], [2.47, 2.4, 13.6], [3.27, 5.27, 13.55], [9.45, -1.18, 13.56], [4.51, 0.26, 13.6], [5.35, 3.11, 13.62], [6.15, 5.96, 13.58], [12.37, -0.48, 13.57], [7.41, 0.98, 13.6], [8.26, 3.83, 13.55], [10.32, 1.68, 13.57], [7.84, 5.49, 14.76], [9.91, 3.36, 14.74], [-0.03, 6.2, 14.71], [11.97, 1.19, 14.79], [2.04, 4.07, 14.75], [2.85, 6.93, 14.75], [3.27, -0.95, 14.78], [4.11, 1.92, 14.79], [4.93, 4.78, 14.78], [11.12, -1.67, 14.79], [6.17, -0.22, 14.78], [7.01, 2.64, 14.78], [9.07, 0.5, 14.78], [9.49, 5.02, 16.0], [11.56, 2.87, 16.02], [1.63, 5.73, 15.99], [2.88, 0.71, 16.04], [3.7, 3.59, 16.04], [4.51, 6.45, 16.03], [4.94, -1.44, 16.01], [5.78, 1.44, 16.04], [6.59, 4.31, 16.04], [12.79, -2.15, 16.02], [7.83, -0.71, 16.02], [8.67, 2.17, 16.03], [10.73, 0.01, 16.03], [8.26, 3.84, 17.28], [10.33, 1.68, 17.26], [0.41, 4.54, 17.26], [12.39, -0.48, 17.27], [2.47, 2.38, 17.28], [3.28, 5.25, 17.28], [9.08, 6.68, 17.27], [4.54, 0.24, 17.28], [5.36, 3.11, 17.31], [6.18, 5.98, 17.28], [6.6, -1.9, 17.27], [7.44, 0.97, 17.29], [9.48, -1.18, 17.26], [-4.01, 8.56, 1.44], [-0.0, 1.54, 1.43], [-1.36, 3.87, 1.45], [-2.67, 6.25, 1.44], [-1.31, 8.57, 1.45], [2.69, 1.56, 1.41], [1.32, 3.86, 1.44], [0.02, 6.21, 1.49], [1.4, 8.51, 1.45], [5.41, 1.55, 1.41], [4.04, 3.87, 1.41], [2.73, 6.18, 1.45], [4.07, 8.52, 1.44], [8.09, 1.53, 1.42], [6.73, 3.9, 1.41], [5.41, 6.22, 1.42], [-2.65, 7.77, 3.63], [1.38, 0.78, 3.62], [0.02, 3.1, 3.63], [-1.32, 5.43, 3.64], [0.04, 7.76, 3.64], [4.07, 0.79, 3.62], [2.72, 3.1, 3.62], [1.38, 5.42, 3.63], [2.73, 7.75, 3.64], [6.75, 0.77, 3.62], [5.41, 3.1, 3.61], [4.08, 5.42, 3.62], [5.43, 7.76, 3.63], [9.44, 0.78, 3.63], [8.08, 3.1, 3.62], [6.75, 5.43, 3.62], [-1.31, 6.98, 5.8], [2.74, -0.01, 5.82], [1.39, 2.31, 5.81], [0.04, 4.65, 5.8], [1.39, 6.98, 5.81], [5.44, -0.0, 5.82], [4.08, 2.32, 5.82], [2.74, 4.64, 5.8], [4.09, 6.99, 5.8], [8.13, 0.0, 5.82], [6.77, 2.33, 5.82], [5.41, 4.66, 5.82], [6.76, 6.98, 5.84], [10.81, 0.01, 5.83], [9.46, 2.33, 5.82], [8.09, 4.66, 5.81], [0.02, 6.18, 7.99], [4.14, -0.8, 8.02], [2.77, 1.52, 8.02], [1.39, 3.85, 8.0], [2.76, 6.19, 7.98], [6.81, -0.76, 8.01], [5.45, 1.55, 8.02], [4.09, 3.84, 8.01], [5.42, 6.19, 8.03], [9.49, -0.76, 8.01], [8.12, 1.57, 8.02], [6.76, 3.89, 8.02], [8.12, 6.21, 8.05], [12.18, -0.78, 8.03], [10.81, 1.58, 8.05], [9.41, 3.88, 7.99], [0.25, 7.55, 10.22], [4.21, 0.7, 10.29], [2.7, 2.98, 10.29], [3.92, 5.34, 10.28], [2.89, 7.76, 10.25], [6.88, 0.78, 10.3], [5.42, 3.1, 10.32], [6.76, 5.49, 10.28], [5.5, 7.77, 10.3], [9.53, 0.85, 10.31], [8.12, 3.23, 10.25], [-2.52, 7.76, 10.28], [1.42, 0.72, 10.28], [0.03, 3.61, 10.32], [1.44, 5.48, 9.78]], "top_of_the_easiest_route_A": [[9.93, 3.37, 18.46], [12.0, 1.18, 18.49], [2.04, 4.05, 18.47], [14.06, -0.97, 18.46], [4.16, 1.89, 18.52], [4.92, 4.77, 18.52], [-0.01, 6.21, 18.44], [6.21, -0.24, 18.47], [7.03, 2.67, 18.52], [7.85, 5.52, 18.47], [8.24, -2.38, 18.46], [9.1, 0.5, 18.49], [11.13, -1.67, 18.49], [8.7, 2.19, 19.66], [10.74, 0.0, 19.64], [11.54, 2.84, 19.67], [12.8, -2.11, 19.67], [2.91, 0.68, 19.66], [3.64, 3.53, 19.66], [9.51, 5.06, 19.66], [4.99, -1.45, 19.66], [5.87, 1.4, 19.66], [6.59, 4.39, 19.66], [1.61, 5.72, 19.66], [7.88, -0.72, 19.67], [4.5, 6.45, 19.66], [-0.01, 6.21, 21.76], [3.95, -0.75, 21.79], [2.63, 1.65, 21.8], [1.39, 3.95, 21.79], [2.73, 6.26, 21.79], [6.63, -0.76, 21.79], [5.28, 1.58, 21.92], [4.09, 3.95, 21.92], [5.47, 6.21, 21.8], [9.43, -0.79, 21.76], [8.0, 1.46, 21.8], [6.73, 3.8, 21.92], [8.09, 6.13, 21.79], [12.08, -0.73, 21.76], [10.71, 1.54, 21.76], [9.42, 3.81, 21.79], [7.44, 7.14, 12.31], [9.53, 4.93, 12.38], [4.91, -1.44, 12.36], [0.86, 2.87, 12.4], [1.74, 5.78, 12.4], [7.84, -0.67, 12.39], [2.85, 0.73, 12.43], [3.76, 3.61, 12.42], [4.59, 6.47, 12.37], [10.75, 0.0, 12.41], [5.76, 1.45, 12.4], [6.61, 4.26, 12.38], [8.69, 2.13, 12.39], [-1.66, 6.65, 13.52], [0.45, 4.55, 13.54], [1.23, 7.42, 13.53], [2.5, 2.4, 13.59], [3.34, 5.26, 13.59], [9.49, -1.18, 13.56], [4.54, 0.23, 13.54], [5.38, 3.11, 13.6], [6.2, 5.96, 13.57], [12.39, -0.51, 13.55], [7.43, 0.98, 13.59], [8.27, 3.81, 13.57], [10.36, 1.68, 13.57], [7.86, 5.49, 14.75], [9.93, 3.35, 14.78], [0.0, 6.21, 14.74], [12.0, 1.19, 14.79], [2.08, 4.05, 14.78], [2.9, 6.94, 14.77], [3.3, -0.96, 14.76], [4.14, 1.9, 14.78], [4.96, 4.78, 14.78], [11.16, -1.67, 14.77], [6.19, -0.23, 14.76], [7.03, 2.64, 14.78], [9.1, 0.5, 14.79], [9.51, 5.02, 16.01], [11.58, 2.87, 16.02], [1.65, 5.74, 16.01], [2.9, 0.71, 16.03], [3.72, 3.58, 16.04], [4.54, 6.45, 16.03], [4.96, -1.43, 16.0], [5.79, 1.44, 16.04], [6.61, 4.3, 16.04], [12.81, -2.15, 16.01], [7.84, -0.7, 16.02], [8.68, 2.16, 16.03], [10.75, 0.0, 16.02], [8.27, 3.84, 17.28], [10.34, 1.68, 17.26], [0.42, 4.54, 17.27], [12.4, -0.49, 17.26], [2.48, 2.38, 17.28], [3.29, 5.25, 17.28], [9.09, 6.68, 17.27], [4.55, 0.23, 17.28], [5.37, 3.11, 17.31], [6.18, 5.98, 17.28], [6.61, -1.9, 17.27], [7.45, 0.97, 17.28], [9.49, -1.18, 17.26], [-4.05, 8.57, 1.43], [-0.03, 1.54, 1.43], [-1.41, 3.89, 1.46], [-2.71, 6.26, 1.44], [-1.35, 8.58, 1.45], [2.66, 1.56, 1.41], [1.29, 3.86, 1.45], [-0.02, 6.22, 1.49], [1.37, 8.51, 1.44], [5.38, 1.56, 1.41], [4.0, 3.87, 1.41], [2.7, 6.18, 1.45], [4.04, 8.52, 1.42], [8.05, 1.54, 1.41], [6.69, 3.9, 1.41], [5.37, 6.23, 1.41], [-2.71, 7.79, 3.63], [1.32, 0.79, 3.62], [-0.05, 3.1, 3.62], [-1.39, 5.44, 3.63], [-0.02, 7.77, 3.62], [4.02, 0.79, 3.63], [2.66, 3.1, 3.62], [1.32, 5.43, 3.63], [2.68, 7.75, 3.62], [6.7, 0.78, 3.61], [5.34, 3.1, 3.62], [4.02, 5.42, 3.62], [5.36, 7.77, 3.62], [9.37, 0.78, 3.62], [8.01, 3.11, 3.62], [6.69, 5.44, 3.62], [-1.38, 7.02, 5.81], [2.7, 0.01, 5.85], [1.29, 2.33, 5.79], [-0.06, 4.66, 5.79], [1.32, 6.97, 5.78], [5.37, -0.0, 5.83], [4.01, 2.29, 5.85], [2.65, 4.63, 5.8], [4.01, 6.98, 5.81], [8.05, 0.03, 5.8], [6.66, 2.33, 5.84], [5.33, 4.64, 5.82], [6.68, 7.02, 5.81], [10.72, 0.02, 5.81], [9.35, 2.35, 5.81], [8.01, 4.68, 5.8], [-0.08, 6.25, 7.93], [2.52, 1.61, 7.97], [1.25, 3.88, 7.98], [2.66, 6.13, 7.99], [6.85, -0.85, 7.93], [4.73, 0.45, 8.4], [4.0, 3.84, 7.98], [5.33, 6.2, 8.02], [9.41, -0.78, 8.02], [7.95, 1.58, 8.01], [6.65, 3.9, 7.98], [8.0, 6.28, 7.97], [12.08, -0.74, 8.01], [10.63, 1.59, 8.01], [9.3, 3.94, 7.99], [1.21, 5.42, 10.16], [0.09, 7.77, 10.06], [2.58, 3.05, 10.28], [3.94, 5.36, 10.27], [2.75, 7.66, 10.27], [6.72, 0.74, 10.26], [5.34, 3.09, 10.25], [6.66, 5.56, 10.27], [5.41, 7.81, 10.3], [9.32, 0.77, 10.32], [7.96, 3.2, 10.25], [-1.43, 5.64, 10.16], [-2.51, 8.15, 10.18], [1.17, 0.86, 10.28], [-0.17, 3.15, 10.27], [3.99, 1.17, 10.35]]}, "notes_on_the_results": {"doubts": ["For P in place of Rh, with one Rh vacancy, at the interface: in this narrow cell it can travel through its periodic image, by a closed row of displaced atoms or by leaving a part of itself behind, which is no lone defect's route. Such forms, and the hops whose proposed paths do so, were set aside. ", "For P in place of Rh, with one Rh vacancy, at the interface: the host can rebuild around it into a structure that is 0.28 eV lower in r²SCAN, at the relaxations' settings. That was set aside, so its forms here are only metastable, and a route through rebuilt ones might have a lower top."]}, "run_times": ["search for forms and paths on the learned potential PET-MAD, 40 runs (107 to 188 atoms): 2 to 4,084 s each on 8 vCPUs (AMD EPYC, Intel Xeon).", "search for forms and paths on the learned potential PET-MAD, 3 runs (186 to 188 atoms): 3,300 to 12,875 s each on 16 vCPUs (AMD EPYC, Intel Xeon).", "r²SCAN relaxations of forms, paths and saddles in the DFT code, 101 runs (186 to 188 atoms): 198 to 8,151 s each on 16 vCPUs (AMD EPYC, AMD EPYC 9755, Intel Xeon, Intel Xeon 6975P-C, Intel Xeon Platinum 8259CL, Intel Xeon Platinum 8488C).", "r²SCAN single point, with a search for lower electronic states, in the DFT code, 13 runs (107 to 187 atoms): 36 to 99 s each on one H100.", "PBEsol stresses of the perfect crystal, for its lattice, in the DFT code (1 atoms): 6 s on 16 vCPUs (AMD EPYC).", "PBEsol single point, with a search for lower electronic states, in the DFT code, 13 runs (107 to 188 atoms): 21 to 57 s each on one H100.", "RPBE stresses of the perfect crystal, for its lattice, in the DFT code (1 atoms): 5 s on 16 vCPUs (AMD EPYC).", "RPBE single point, with a search for lower electronic states, in the DFT code, 14 runs (107 to 188 atoms): 23 to 75 s each on one H100.", "r²SCAN single point, with a search for lower electronic states, in the DFT code, 10 runs (186 to 188 atoms): 1,319 to 2,447 s each on 16 vCPUs (AMD EPYC, AMD EPYC 9755, Intel Xeon, Intel Xeon 6975P-C).", "r²SCAN single point, with a search for lower electronic states, in the DFT code (187 atoms): 116 s on one H200.", "PBEsol single point, with a search for lower electronic states, in the DFT code, 2 runs (108 to 187 atoms): 21 to 75 s each on one H200.", "r²SCAN relaxations of forms, paths and saddles in the DFT code, 11 runs (107 to 109 atoms): 195 to 2,168 s each on 8 vCPUs (AMD EPYC, Intel Xeon).", "RPBE single point, with a search for lower electronic states, in the DFT code (108 atoms): 22 s on one H200."]}